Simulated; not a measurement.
{"formula": "C4H14Al2N2O10P2", "space_group": "P2_1/c", "property": "band gap under pressure", "method": {"name": "r²SCAN+rVV10, from cells of slightly less and more volume with the shape and atoms relaxed, at 0 K", "program": "dft", "known_error": "In our tests of r²SCAN on nine mostly stiff crystals without moments, the gap's dE/d ln V was on average 1.0 eV from the measured one and its dE/dP 7 meV per GPa, though a soft crystal's error per GPa can be many times that."}, "notes": ["Its molecules, chains or layers are only weakly bound to one another, so the modulus, and any slope per GPa, is rough.", "The remaining notes are on the crystal's structure and ground state.", "The gap in r²SCAN+rVV10 is typically 20 to 30% too narrow, by our tests."], "values": {"gap_slope_with_pressure_meV_per_GPa": 125, "gap_slope_with_log_volume_eV": -3.65, "least_direct_gap_slope_with_log_volume_eV": -3.65, "hydrostatic_bulk_modulus_GPa": 29.3}, "structure": {"cell": {"a": 8.64, "b": 6.878, "c": 9.423, "beta": 92.39}, "sites": [["N", "4e", 0.0132, 0.0484, 0.1474], ["H", "4e", 0.0044, 0.2487, 0.8999], ["H", "4e", 0.0555, 0.675, 0.3509], ["H", "4e", 0.0594, 0.0105, 0.2497], ["H", "4e", 0.1745, 0.1418, 0.8319], ["H", "4e", 0.2004, 0.2234, 0.0913], ["H", "4e", 0.2248, 0.5304, 0.562], ["H", "4e", 0.4431, 0.0936, 0.9042], ["Al", "4e", 0.463, 0.6416, 0.2224], ["C", "4e", 0.0799, 0.1213, 0.9034], ["C", "4e", 0.1431, 0.0905, 0.0536], ["P", "4e", 0.2929, 0.5989, 0.938], ["O", "4e", 0.1246, 0.606, 0.885], ["O", "4e", 0.3003, 0.5991, 0.1023], ["O", "4e", 0.3707, 0.0868, 0.3842], ["O", "4e", 0.3806, 0.7188, 0.3881], ["O", "4e", 0.4906, 0.0977, 0.8135]], "relaxed_in": "r²SCAN+rVV10", "starting_structure": "a measured one from the Crystallography Open Database"}, "ground_state": {"method": "r²SCAN+rVV10", "program": "dft", "energy_above_hull_meV_per_atom": 71, "band_gap_eV": 5.93, "magnetic_order": "none"}, "notes_on_the_results": {"notes": ["With 2% less and more volume (steps of 0.02 in ln V), and the shape and atoms relaxed, the pressure changes by +0.63 and −0.54 GPa, which is a bulk modulus of 29.3 GPa. Each 1% of volume changes a by 0.63%, b by 0.03% and c by 0.37%, and the angles too.", "The r²SCAN+rVV10 gap changes by +73 meV when squeezed and by −74 meV when stretched, so dE/d ln V is −3.65 eV and dE/dP is 124.9 meV per GPa.", "The gap stays direct, so the least direct gap has nearly the same slope."]}, "run_times": {"this_property": ["r²SCAN+rVV10 relaxation in a fixed cell, 9 runs (68 atoms, 72 k-points): from 25 s (5 steps) to 2.4 min (8 steps) on 16 vCPUs, summing to 12 min.", "r²SCAN+rVV10 single point with band energies, 3 runs (68 atoms): from 24 s (24 k-points, bands at 41 k-points) to 33 s (16 k-points, bands at 41 k-points) on 16 vCPUs (Intel Xeon), summing to 89 s.", "Together these used 3.7 vCPU-hours."]}}